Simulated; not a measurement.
{"formula": "ZnGa2O4", "space_group": "Fd-3m", "property": "core-level binding energy in X-ray photoemission", "of": {"line": "Ga 2p3/2"}, "method": {"name": "HSE06 without the valence electrons' spin–orbit coupling, with a core electron taken out of one atom in a supercell of 56 atoms, and the valence electrons relaxed (ΔSCF)", "program": "dft", "known_error": "In our tests without moments, this calculation in HSE06 put 15 measured lines of elements past Ti too low by 0.4 to 2.8 eV, so only differences between one element's crystals should be set against measurements."}, "notes": ["The hole leaves the supercell charged. The DFT code adds 0.64 eV for its periodic images, with the electrons' permittivity of 3.8 that it gives in r²SCAN.", "Counted from the valence band's top, an energy tells as much of that top as of the atom's charge, and a spectrum that is counted from the Fermi level would lie higher.", "The energies are the calculation's own, with no measured line to set their scale. In the supercell, the DFT code's search for a lower state of the electrons was off. Satellites, vibrations and surfaces are left out.", "The remaining notes are on the crystal's structure and ground state.", "The gap in r²SCAN is typically 20 to 30% too narrow, by our tests."], "caution": "The crystal's structure or ground state is in some doubt; see the notes after the results.", "values": {"binding_energy_from_the_valence_band_top_eV": 1111.58, "counted_from": "the valence band's top"}, "structure": {"origin_choice": 2, "cell": {"a": 8.328}, "sites": [["Zn", "8a", 0.125, 0.125, 0.125], ["Ga", "16d", 0.5, 0.5, 0.5], ["O", "32e", 0.2616, 0.2616, 0.2616]], "relaxed_in": "r²SCAN", "starting_structure": "a calculated one from the Materials Project"}, "ground_state": {"method": "r²SCAN", "program": "dft", "energy_above_hull_meV_per_atom": 0, "magnetic_order": "none"}, "notes_on_the_results": {"notes": ["The same calculation in plain r²SCAN gives 1117.83 eV. Part of that difference is the core's own, and alike in all of the element's crystals.", "The remaining notes are on the crystal's structure and ground state.", "Learned potentials relaxed some other structures of this formula and put them higher, and DFT didn't calculate them, so one may still be lower."]}, "run_times": {"this_property": ["HSE06 single point (14 atoms, 32 k-points): 8 s on 16 vCPUs (AMD EPYC).", "r²SCAN DFPT permittivity and Born charges with their ground state (14 atoms, 4×4×4 k-mesh, 4×4×4 k-mesh for the density and further k-points of its own for the field's response): 11 s on 4 vCPUs (AMD EPYC).", "pydefect, image-charge correction: 2 s on 4 vCPUs (AMD EPYC).", "HSE06 ΔSCF core-level binding energy from a ground state and a spin-polarised core-hole run (56 atoms, 2×2×2 k-mesh): 7.1 min on 16 vCPUs (AMD EPYC).", "r²SCAN single point (14 atoms, 32 k-points): 3 s on 4 vCPUs (AMD EPYC).", "r²SCAN ΔSCF core-level binding energy from a ground state and a spin-polarised core-hole run (56 atoms, 2×2×2 k-mesh): 21 s on 16 vCPUs (AMD EPYC).", "Together these used 2.0 vCPU-hours."]}}